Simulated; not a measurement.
{"formula": "WPt", "space_group": "Amm2", "property": "relaxed structure and formation energy", "method": {"name": "r²SCAN", "program": "our DFT code", "known_error": "On alloys and other crystals with few anions or none in our tests, it missed measured formation enthalpies by 0.05 eV per atom and volumes by 1.5% on average. Its competing phases and elements may have used any of our builds. Put on one zero, their energies agreed within 0.13 meV per atom in nine of ten, but about one magnetic run in fifty ended in another state."}, "notes": ["A learned potential took the relaxation's first steps, and DFT finished it. No distortion of lower symmetry was looked for, except any that an order of spins or orbitals brings, so the crystal may be unstable against one.", "The values with spin–orbit coupling rest on a further run, with no atom moved. All the others leave it out. In our tests on six compounds, our DFT code and VASP differed by 0.01 eV per atom on average in the coupling's effect on the formation energy.", "The hull is built from a list of measured and predicted phases of these elements, in the same method. Most of those were relaxed by a learned potential and then loosely by DFT, which in a few left the potential's cell as it was.", "In our tests the cohesive energies of 22 transition metals missed by 0.4 eV per atom on average, and a compound carries its elements' errors in proportion.", "The states at the Fermi level are averaged over about 0.1 eV.", "A label such as W1 counts that element's sites, in the structure's order.", "The formation energy is relative to bcc W and fcc Pt."], "structure": {"cell": {"a": 4.49, "b": 8.467, "c": 4.845}, "sites": [["W", "2a", 0, 0, 0], ["W", "4e", 0.5, 0.168, 0.1487], ["Pt", "2b", 0.5, 0, 0.6422], ["Pt", "4d", 0, 0.1686, 0.486]], "relaxed_in": "r²SCAN", "before_relaxation": {"source": "a calculated one from the Alexandria database", "space_group": "Amm2", "cell": {"a": 4.519, "b": 8.516, "c": 4.886}, "sites": [["W", "2a", 0, 0, 0], ["W", "4e", 0.5, 0.1673, 0.1502], ["Pt", "2b", 0.5, 0, 0.6433], ["Pt", "4d", 0, 0.1689, 0.4861]]}}, "values": {"formation_energy_eV_per_atom": -0.182, "energy_above_hull_meV_per_atom": 79, "cohesive_energy_eV_per_atom": 7.01, "band_gap_eV": 0.0, "states_at_fermi_level_per_eV_per_atom": 0.58, "unenhanced_sommerfeld_coefficient_mJ_per_K2_per_mol_of_atoms": 1.36, "density_g_per_cm3": 20.5, "volume_Å3_per_atom": 15.35, "magnetic_order": "none", "formation_energy_with_spin_orbit_eV_per_atom": -0.162, "band_gap_with_spin_orbit_eV": 0.0, "states_at_fermi_level_with_spin_orbit_per_eV_per_atom": 0.56, "dimensions_of_bonding": 3, "is_polar": true, "nearest_neighbours_Å": {"W–Pt": 2.75, "W–W": 2.75, "Pt–Pt": 2.77}, "neighbours": {"W1": "4 W at 2.75 Å and 8 Pt at 2.75 to 2.87 Å [anticuboctahedron]", "W2": "7 Pt at 2.75 to 2.84 Å and 5 W (2 at 2.75, 2 at 2.79 and 1 at 2.84 Å) [anticuboctahedron]", "Pt1": "4 Pt at 2.77 Å and 8 W (2 at 2.78, 2 at 2.81 and 4 at 2.84 Å) [anticuboctahedron]", "Pt2": "7 W at 2.75 to 2.87 Å and 5 Pt (2 at 2.77, 2 at 2.79 and 1 at 2.86 Å) [anticuboctahedron]"}, "lowest_mixture_of_other_formulas": [{"formula": "WPt2", "space_group": "Immm", "share_of_atoms": 0.75, "formation_energy_eV_per_atom": -0.348, "structure_is_from": "the Materials Project"}, {"formula": "W", "share_of_atoms": 0.25}], "energy_above_that_mixture_meV_per_atom": 79}, "notes_on_the_results": {"notes": ["Another structure of this formula, one built by analogy with a form of MoPt, in space group Pmma, lies 60 meV per atom below the crystal. That structure has a formation energy of −0.243 eV per atom and 15.2 Å³ per atom, and is listed with 4 atoms in its primitive cell. On its own mesh of k-points, that structure's gap is zero in r²SCAN.", "No lower state came from starting with parallel or opposed spins."]}, "run_times": {"relaxation_and_ground_state": ["The learned potential PET-MAD, first guess at the structure, which DFT may not use (6 atoms): 15 s on 4 vCPUs (Intel Xeon).", "Our DFT code, r²SCAN single point, 11 runs: from 15 s (6 atoms, 360 k-points, light settings) to 47 s (12 atoms, 180 k-points, spin-polarised, light settings) on 4 vCPUs, summing to 4.7 min.", "Our DFT code, r²SCAN relaxation (6 atoms, 448 k-points, 7 steps): 38 s on 4 vCPUs (Intel Xeon).", "Our DFT code, r²SCAN relaxation (6 atoms, 1,000 k-points, 4 steps): 13 s on 16 vCPUs (Intel Xeon).", "Our DFT code, r²SCAN single point with band energies (6 atoms, 504 k-points, bands at 370 k-points): 7 s on 16 vCPUs (AMD EPYC).", "Our DFT code, r²SCAN single point with density of states (6 atoms, 216 k-points, 1,728-point k-mesh for the density of states): 13 s on 4 vCPUs (AMD EPYC).", "Our DFT code, r²SCAN+SOC single point with density of states (6 atoms, 216 k-points, 1,728-point k-mesh for the density of states): 14 s on 16 vCPUs (AMD EPYC).", "Together these used 32 vCPU-minutes."]}}